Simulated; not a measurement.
{"formula": "NbFeCoIn", "space_group": "F-43m", "property": "magnetic ground state among collinear orders", "method": {"name": "r²SCAN", "program": "dft", "known_error": "On metals of V to Ni other than oxides and halides in our tests, it told rightly whether a magnet has a net moment or is an antiferromagnet in 82 of 96, made strong magnets' net moments 14% too large on average, and gave moments to 13 of 22 that have no magnetic order. Its competing phases and elements may have used any of our builds. Put on one zero, their energies agreed within 0.13 meV per atom in nine of ten, but about one magnetic run in fifty ended in another state."}, "notes": ["The moments are spins alone, and a site's is that within a sphere whose radius is about 0.4 of its atom's shortest bond.", "r²SCAN puts the magnetic metals Cr, Fe and Co too low in energy beside many of their compounds, so one that has been made can seem unstable, most of all where that element is among its competing phases.", "Plain r²SCAN's moments in the antiferromagnetic metals that we tested were about right where the measured ones are large, but 1 to 2 μB too high where those are about 2 μB or less. Plain r²SCAN also gives moments, small or large, to many metals that have no magnetic order."], "caution": "Some of these results are doubtful; see the notes after them.", "values": {"magnetic_order": "antiferromagnetic", "kind_of_order_is_decided_in_this_method": true, "net_moment_μB_per_formula_unit": 0.0, "site_moments_μB": {"Fe": [2.15, -2.15], "Co": [1.57, -1.57]}, "list_of_orders": [{"order": "the ground state's order (spins opposed in 1/3 of the Co–Fe pairs at 3.10 Å and 2/3 of the Fe–Fe pairs at 4.39 Å)", "energy_meV_per_magnetic_atom": -149}, {"order": "spins opposed in half of the Co–Fe pairs at 3.10 Å and half of the Fe–Fe pairs at 4.39 Å", "energy_meV_per_magnetic_atom": -124}, {"order": "spins opposed in 1/4 of the Co–Fe pairs at 3.10 Å and half of the Fe–Fe pairs at 4.39 Å", "energy_meV_per_magnetic_atom": -47}, {"order": "parallel spins", "energy_meV_per_magnetic_atom": 0}, {"order": "Co opposed to Fe (spins opposed in all of the Co–Fe pairs at 3.10 Å and none of the Fe–Fe pairs at 4.39 Å)", "energy_meV_per_magnetic_atom": 37}]}, "structure": {"cell": {"a": 6.192}, "sites": [["Nb", "4a", 0, 0, 0], ["Fe", "4c", 0.25, 0.25, 0.25], ["Co", "4d", 0.75, 0.75, 0.75], ["In", "4b", 0.5, 0.5, 0.5]], "relaxed_in": "r²SCAN", "starting_structure": "a calculated one from the Open Quantum Materials Database"}, "ground_state": {"method": "r²SCAN", "program": "dft", "energy_above_hull_meV_per_atom": 128}, "notes_on_the_results": {"notes": ["By their coarse meshes of k-points, the list's energies can be several meV off.", "Spins are opposed in 1/3 of the Co–Fe pairs at 3.10 Å and in 2/3 of the Co–Co pairs at 4.38 Å. The spins form alternating (100) layers, 3.1 Å apart.", "This is the lowest state found from 15 collinear starts. The list's distances and energies, per Fe or Co atom, are from rougher runs with fewer k-points, on the structure relaxed from parallel spins. With the two compared states relaxed and with the full k-points, this state lies 160 meV per Fe or Co atom below parallel spins. The list leaves out further states, from −14.3 up.", "In its magnetic order, a distortion strains the crystal by up to 2.0%, which is averaged out in the structure that is given."]}}